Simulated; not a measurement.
{"material": "Si₀.₅Ge₀.₅/Ge on Ge(001)", "family": "junctions of silicon, germanium and tin", "design": {"substrate": "Ge", "face": "001", "first": "Si0.5Ge0.5", "second": "Ge"}, "junction": "Si₀.₅Ge₀.₅/Ge on Ge(001)", "substrate": "Ge", "face": "001", "method": "VASP. Each layer is strained to the substrate's lattice and relaxed in r²SCAN+rVV10. Its band edges are HSE06's, plus the shift that spin–orbit coupling gives the valence edge in r²SCAN. A superlattice of the two, relaxed in r²SCAN, lines them up. An alloy's conduction edge is the centre of its lowest unfolded valley. Its valence edge comes from the centre of its cell's three top levels, split again by the standard three-band formula, with its parents' calculated splitting under this strain and the cell's own strength of spin–orbit coupling.", "check_against_measurements": {"summary": "Against 19 measured junctions on (001), the barrier for holes missed by 0.10 eV on average, which passed narrowly. Most were measured by only one laboratory each, 17 have pure silicon as one side, and only three differ in tin, by up to 10%. The four barriers for electrons all join silicon to alloys with at most 35% germanium, so those in germanium-rich or tin alloys are unchecked, as are junctions of germanium with its tin alloys, the (110) face and the gaps.", "properties": {"barrier for holes": {"bar": "met", "least_change_taken_as_resolved": "0.2 eV"}, "barrier for electrons": {"bar": "missed, with only four measured junctions against the six needed, though those were 0.05 eV off on average", "least_change_taken_as_resolved": "0.2 eV"}}}, "limits": "The atoms are at rest and the interfaces abrupt. Each layer is taken as coherent and uniform, whether or not it could be grown so. This method's gaps are mostly too small, by up to about 0.3 eV in cubic III–V compounds, 0.5 in cubic II–VI ones and 0.9 in ZnO, so it can close a narrow gap that is really open. Against the centre of the top levels in cells of 256 atoms, in r²SCAN without spin–orbit coupling, an alloy's valence edge was mostly within 0.04 eV, but up to 0.12 too low in alloys of very unlike anions, whose highest, partly localised level lay up to 0.18 above it. The small cell also mixes the valleys, so the conduction edge can lie 0.3 eV above the cell's lowest level, and is then uncertain by about 0.1.", "definition": "A barrier is the step in energy that a carrier meets in passing from the first layer into the second, as the mean of the superlattice's two interfaces. For electrons it is the second layer's conduction edge less the first's, and for holes the first layer's valence edge less the second's.", "barriers_eV": {"HSE06": {"electrons": 0.338, "holes": -0.213}, "HSE06 with spin–orbit coupling": {"electrons": 0.338, "holes": -0.29}}, "alignment_as_calculated": "of type II, with electrons in the first layer and holes in the second, whose edges lie 0.38 eV apart", "first_layer": {"material": "Si0.5Ge0.5", "cell": "one special quasirandom structure of 32 atoms", "unstrained_a_by_Vegards_law_A": 5.541, "mean_strain_in_plane_percent": 1.97, "strain_along_growth_axis_percent": -1.7, "mean_tensile_stress_in_plane_GPa": 3.3, "mean_bond_lengths_A": {"Ge–Ge": 2.46, "Si–Ge": 2.417, "Si–Si": 2.378}, "band_gap_eV": {"HSE06": 0.687, "HSE06 with spin–orbit coupling": 0.668}, "HSE06_valleys_above_conduction_edge_eV": {"Δ": [0.37, 0.37, 0.0], "X": [0.49, 0.49, 0.16], "L": [0.5, 0.5, 0.49, 0.49], "Γ": [1.38]}, "splitting_of_top_two_valence_bands_from_its_parents_under_this_strain_eV": 0.217, "small_cells_own_highest_level_above_the_valence_edge_eV": -0.006, "structure_before_relaxing": {"cell_A": [[7.99, 0.0, 0.0], [0.0, 7.99, 0.0], [0.0, 0.0, 10.881]], "symbols": ["Ge", "Si", "Ge", "Ge", "Ge", "Ge", "Si", "Ge", "Si", "Si", "Si", "Ge", "Si", "Ge", "Ge", "Ge", "Ge", "Si", "Si", "Si", "Ge", "Ge", "Ge", "Si", "Si", "Si", "Ge", "Si", "Si", "Ge", "Si", "Si"], "positions_A": [[0.0, 0.0, 0.68], [1.998, 0.0, 2.04], [1.998, 1.998, 3.4], [0.0, 1.998, 4.76], [0.0, 0.0, 6.121], [1.998, 0.0, 7.481], [1.998, 1.998, 8.841], [0.0, 1.998, 10.201], [0.0, 3.995, 0.68], [1.998, 3.995, 2.04], [1.998, 5.993, 3.4], [0.0, 5.993, 4.76], [0.0, 3.995, 6.121], [1.998, 3.995, 7.481], [1.998, 5.993, 8.841], [0.0, 5.993, 10.201], [3.995, 0.0, 0.68], [5.993, 0.0, 2.04], [5.993, 1.998, 3.4], [3.995, 1.998, 4.76], [3.995, 0.0, 6.121], [5.993, 0.0, 7.481], [5.993, 1.998, 8.841], [3.995, 1.998, 10.201], [3.995, 3.995, 0.68], [5.993, 3.995, 2.04], [5.993, 5.993, 3.4], [3.995, 5.993, 4.76], [3.995, 3.995, 6.121], [5.993, 3.995, 7.481], [5.993, 5.993, 8.841], [3.995, 5.993, 10.201]]}, "structure_after_relaxing": {"cell_A": [[7.99, 0.0, 0.0], [0.0, 7.99, 0.0], [0.0, 0.0, 10.894]], "symbols": ["Ge", "Si", "Ge", "Ge", "Ge", "Ge", "Si", "Ge", "Si", "Si", "Si", "Ge", "Si", "Ge", "Ge", "Ge", "Ge", "Si", "Si", "Si", "Ge", "Ge", "Ge", "Si", "Si", "Si", "Ge", "Si", "Si", "Ge", "Si", "Si"], "positions_A": [[0.0, 0.0, 0.74], [2.014, -0.028, 2.07], [2.028, 2.013, 3.378], [-0.031, 2.029, 4.745], [0.0, -0.0, 6.132], [2.016, 0.031, 7.519], [2.029, 2.015, 8.878], [0.031, 2.028, 10.237], [-0.0, 3.995, 0.733], [2.012, 4.024, 2.015], [2.029, 5.978, 3.378], [0.031, 5.961, 4.745], [0.0, 3.995, 6.128], [2.013, 3.964, 7.46], [2.028, 5.976, 8.878], [-0.031, 5.962, 10.237], [3.995, -0.0, 0.68], [5.976, 0.028, 2.07], [5.962, 2.013, 3.378], [4.023, 2.028, 4.743], [3.995, -0.0, 6.072], [5.975, -0.031, 7.519], [5.962, 2.015, 8.878], [3.966, 2.028, 10.234], [3.995, 3.995, 0.679], [5.978, 3.966, 2.015], [5.962, 5.977, 3.378], [3.967, 5.962, 4.743], [3.995, 3.995, 6.073], [5.977, 4.026, 7.46], [5.962, 5.976, 8.878], [4.024, 5.962, 10.234]]}}, "second_layer": {"material": "Ge", "cell": "four atoms", "unstrained_a_by_Vegards_law_A": 5.65, "mean_strain_in_plane_percent": 0.0, "strain_along_growth_axis_percent": 0.0, "mean_tensile_stress_in_plane_GPa": -0.0, "mean_bond_lengths_A": {"Ge–Ge": 2.447}, "band_gap_eV": {"HSE06": 0.812, "HSE06 with spin–orbit coupling": 0.716}, "HSE06_valleys_above_conduction_edge_eV": {"L": [-0.0, -0.0, 0.0, 0.0], "Γ": [0.09], "Δ": [0.24, 0.24, 0.24], "X": [0.44, 0.44, 0.44]}, "r2SCAN_splitting_of_top_two_valence_bands_eV": 0.0, "structure_before_relaxing": {"cell_A": [[3.995, 0.0, 0.0], [0.0, 3.995, 0.0], [0.0, 0.0, 5.65]], "symbols": ["Ge", "Ge", "Ge", "Ge"], "positions_A": [[0.0, 0.0, 0.706], [1.998, 0.0, 2.119], [1.998, 1.998, 3.531], [0.0, 1.998, 4.944]]}, "structure_after_relaxing": {"cell_A": [[3.995, 0.0, 0.0], [0.0, 3.995, 0.0], [0.0, 0.0, 5.65]], "symbols": ["Ge", "Ge", "Ge", "Ge"], "positions_A": [[0.0, 0.0, 0.706], [1.998, 0.0, 2.119], [1.998, 1.998, 3.531], [0.0, 1.998, 4.944]]}}, "superlattice_before_relaxing": {"cell_A": [[7.99, 0.0, 0.0], [0.0, 7.99, 0.0], [0.0, 0.0, 33.291]], "symbols": ["Ge", "Si", "Ge", "Ge", "Ge", "Ge", "Si", "Ge", "Si", "Si", "Si", "Ge", "Si", "Ge", "Ge", "Ge", "Ge", "Si", "Si", "Si", "Ge", "Ge", "Ge", "Si", "Si", "Si", "Ge", "Si", "Si", "Ge", "Si", "Si", "Ge", "Si", "Ge", "Ge", "Si", "Si", "Si", "Ge", "Ge", "Si", "Si", "Si", "Si", "Si", "Ge", "Si", "Ge", "Ge", "Ge", "Ge", "Ge", "Ge", "Ge", "Ge", "Ge", "Ge", "Ge", "Ge", "Ge", "Ge", "Ge", "Ge", "Ge", "Ge", "Ge", "Ge", "Ge", "Ge", "Ge", "Ge", "Ge", "Ge", "Ge", "Ge", "Ge", "Ge", "Ge", "Ge", "Ge", "Ge", "Ge", "Ge", "Ge", "Ge", "Ge", "Ge", "Ge", "Ge", "Ge", "Ge", "Ge", "Ge", "Ge", "Ge"], "positions_A": [[0.0, 0.0, 0.74], [2.014, 7.962, 2.07], [2.028, 2.013, 3.378], [7.959, 2.029, 4.745], [0.0, 7.99, 6.132], [2.016, 0.031, 7.519], [2.029, 2.015, 8.878], [0.031, 2.028, 10.237], [0.0, 3.995, 0.733], [2.012, 4.024, 2.015], [2.029, 5.978, 3.378], [0.031, 5.961, 4.745], [0.0, 3.995, 6.128], [2.013, 3.964, 7.46], [2.028, 5.976, 8.878], [7.959, 5.962, 10.237], [3.995, 7.99, 0.68], [5.976, 0.028, 2.07], [5.962, 2.013, 3.378], [4.023, 2.028, 4.743], [3.995, 0.0, 6.072], [5.975, 7.96, 7.519], [5.962, 2.015, 8.878], [3.966, 2.028, 10.234], [3.995, 3.995, 0.679], [5.978, 3.966, 2.015], [5.962, 5.977, 3.378], [3.967, 5.962, 4.743], [3.995, 3.995, 6.073], [5.977, 4.026, 7.46], [5.962, 5.976, 8.878], [4.024, 5.962, 10.234], [0.0, 0.0, 11.634], [2.014, 7.962, 12.964], [2.028, 2.013, 14.272], [7.959, 2.029, 15.639], [0.0, 3.995, 11.627], [2.012, 4.024, 12.91], [2.029, 5.978, 14.272], [0.031, 5.961, 15.639], [3.995, 7.99, 11.574], [5.976, 0.028, 12.964], [5.962, 2.013, 14.272], [4.023, 2.028, 15.637], [3.995, 3.995, 11.573], [5.978, 3.966, 12.91], [5.962, 5.977, 14.272], [3.967, 5.962, 15.637], [7.99, 7.99, 17.047], [1.998, 7.99, 18.46], [1.998, 1.998, 19.872], [7.99, 1.998, 21.285], [7.99, 7.99, 22.697], [1.998, 7.99, 24.11], [1.998, 1.998, 25.522], [7.99, 1.998, 26.935], [7.99, 7.99, 28.347], [1.998, 7.99, 29.76], [1.998, 1.998, 31.172], [7.99, 1.998, 32.585], [7.99, 3.995, 17.047], [1.998, 3.995, 18.46], [1.998, 5.993, 19.872], [7.99, 5.993, 21.285], [7.99, 3.995, 22.697], [1.998, 3.995, 24.11], [1.998, 5.993, 25.522], [7.99, 5.993, 26.935], [7.99, 3.995, 28.347], [1.998, 3.995, 29.76], [1.998, 5.993, 31.172], [7.99, 5.993, 32.585], [3.995, 7.99, 17.047], [5.993, 7.99, 18.46], [5.993, 1.998, 19.872], [3.995, 1.998, 21.285], [3.995, 7.99, 22.697], [5.993, 7.99, 24.11], [5.993, 1.998, 25.522], [3.995, 1.998, 26.935], [3.995, 7.99, 28.347], [5.993, 7.99, 29.76], [5.993, 1.998, 31.172], [3.995, 1.998, 32.585], [3.995, 3.995, 17.047], [5.993, 3.995, 18.46], [5.993, 5.993, 19.872], [3.995, 5.993, 21.285], [3.995, 3.995, 22.697], [5.993, 3.995, 24.11], [5.993, 5.993, 25.522], [3.995, 5.993, 26.935], [3.995, 3.995, 28.347], [5.993, 3.995, 29.76], [5.993, 5.993, 31.172], [3.995, 5.993, 32.585]]}, "superlattice_after_relaxing": {"cell_A": [[7.99, 0.0, 0.0], [0.0, 7.99, 0.0], [0.0, 0.0, 33.291]], "symbols": ["Ge", "Si", "Ge", "Ge", "Ge", "Ge", "Si", "Ge", "Si", "Si", "Si", "Ge", "Si", "Ge", "Ge", "Ge", "Ge", "Si", "Si", "Si", "Ge", "Ge", "Ge", "Si", "Si", "Si", "Ge", "Si", "Si", "Ge", "Si", "Si", "Ge", "Si", "Ge", "Ge", "Si", "Si", "Si", "Ge", "Ge", "Si", "Si", "Si", "Si", "Si", "Ge", "Si", "Ge", "Ge", "Ge", "Ge", "Ge", "Ge", "Ge", "Ge", "Ge", "Ge", "Ge", "Ge", "Ge", "Ge", "Ge", "Ge", "Ge", "Ge", "Ge", "Ge", "Ge", "Ge", "Ge", "Ge", "Ge", "Ge", "Ge", "Ge", "Ge", "Ge", "Ge", "Ge", "Ge", "Ge", "Ge", "Ge", "Ge", "Ge", "Ge", "Ge", "Ge", "Ge", "Ge", "Ge", "Ge", "Ge", "Ge", "Ge"], "positions_A": [[-0.0, -0.0, 0.726], [2.006, 7.967, 2.071], [2.023, 2.015, 3.38], [7.957, 2.03, 4.748], [-0.0, 7.99, 6.134], [2.017, 0.032, 7.521], [2.03, 2.017, 8.88], [0.032, 2.031, 10.241], [-0.0, 3.995, 0.709], [2.005, 4.019, 2.009], [2.023, 5.976, 3.37], [0.033, 5.96, 4.748], [0.0, 3.995, 6.13], [2.014, 3.963, 7.458], [2.029, 5.974, 8.879], [7.958, 5.959, 10.241], [3.995, 7.99, 0.707], [5.984, 0.023, 2.071], [5.967, 2.014, 3.37], [4.026, 2.029, 4.734], [3.995, -0.0, 6.068], [5.974, 7.959, 7.521], [5.962, 2.016, 8.879], [3.966, 2.031, 10.236], [3.995, 3.995, 0.691], [5.985, 3.971, 2.009], [5.967, 5.976, 3.38], [3.964, 5.961, 4.734], [3.995, 3.995, 6.068], [5.976, 4.028, 7.458], [5.961, 5.974, 8.88], [4.024, 5.959, 10.236], [-0.0, 0.0, 11.632], [2.017, 7.96, 12.957], [2.031, 2.005, 14.269], [7.965, 2.003, 15.632], [0.0, 3.995, 11.637], [2.014, 4.026, 12.92], [2.032, 5.986, 14.278], [0.026, 5.988, 15.632], [3.995, 7.99, 11.569], [5.974, 0.03, 12.957], [5.958, 2.005, 14.278], [4.018, 2.003, 15.642], [3.995, 3.995, 11.579], [5.976, 3.964, 12.92], [5.959, 5.985, 14.269], [3.972, 5.987, 15.642], [7.99, 7.99, 17.04], [2.007, 7.997, 18.439], [2.004, 1.996, 19.864], [7.988, 1.997, 21.269], [7.99, 7.99, 22.688], [1.996, 7.991, 24.107], [1.997, 1.996, 25.524], [7.991, 1.995, 26.941], [7.99, 7.99, 28.362], [1.995, 7.988, 29.783], [1.994, 2.005, 31.185], [7.997, 2.023, 32.615], [7.99, 3.995, 17.052], [2.008, 3.989, 18.447], [2.004, 5.994, 19.853], [7.993, 5.994, 21.269], [7.99, 3.995, 22.687], [1.996, 3.995, 24.109], [1.997, 5.994, 25.524], [7.99, 5.995, 26.941], [7.99, 3.995, 28.35], [1.995, 3.998, 29.766], [1.994, 5.985, 31.196], [7.984, 5.967, 32.615], [3.995, 7.99, 16.997], [5.983, 7.984, 18.439], [5.986, 1.996, 19.853], [3.998, 1.997, 21.281], [3.995, 7.99, 22.695], [5.994, 7.99, 24.107], [5.993, 1.996, 25.524], [3.995, 1.995, 26.942], [3.995, 7.99, 28.365], [5.995, 7.993, 29.783], [5.996, 2.005, 31.196], [3.989, 2.023, 32.601], [3.995, 3.995, 17.008], [5.983, 4.002, 18.447], [5.986, 5.994, 19.864], [3.992, 5.994, 21.281], [3.995, 3.995, 22.695], [5.994, 3.996, 24.109], [5.993, 5.994, 25.524], [3.996, 5.995, 26.942], [3.995, 3.995, 28.354], [5.995, 3.993, 29.766], [5.996, 5.985, 31.185], [4.001, 5.967, 32.601]]}, "run_times": ["r²SCAN+rVV10 relaxation of a strained layer in VASP, 2 runs (4 to 32 atoms): 76 to 1,088 s each on 16 vCPUs (AMD EPYC, Intel Xeon).", "r²SCAN and HSE06 levels of a strained layer in VASP, 2 runs (4 to 32 atoms): 237 to 1,509 s each on 16 vCPUs (AMD EPYC, Intel Xeon).", "r²SCAN levels of a strained layer, without and with spin–orbit coupling, in VASP, 2 runs (4 to 32 atoms): 44 to 474 s each on 16 vCPUs (AMD EPYC).", "r²SCAN relaxation of the superlattice in VASP (96 atoms): 1,015 s on 60 vCPUs (AMD EPYC)."]}